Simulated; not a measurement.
{"formula": "Ta2AlC", "space_group": "P6_3/mmc", "property": "relaxed structure and ground state", "method": {"name": "r²SCAN+D3", "program": "dft", "in_general": "The crystal is relaxed with density functional theory in a plane-wave PAW code, using r²SCAN+D3, with spin. That is r²SCAN, a meta-GGA functional, with the D3(BJ) correction for dispersion forces. DFT starts from a learned potential's guess (PET-MAD or PET-OMat) where that lies near the starting structure, and from the starting structure too where the guess goes far. A few collinear magnetic orders are tried wherever a moment survives, and the relaxation keeps the starting symmetry unless such an order lowers it. All this is at 0 K, for perfectly ordered crystals, without zero-point energy, spin–orbit coupling or a Hubbard U. D3 adds an attraction between pairs of atoms, whose strength goes by their elements and their numbers of neighbours. It is used with Becke–Johnson damping and without its three-body term. D4 has one, but its pair terms differ too, since they depend on charges and have other fitted numbers. In the binding between layers, chains or molecules, that difference outweighed the triples in about half of 38 crystals that we compared. For some elements the pairs' strength can change abruptly with the number of neighbours, which put steps of up to 75 meV per atom in the energies of their measured crystals as we scaled the cells. Such steps turned up with Cr, Mn, Fe, Co, Ni, Ge, Mo, Tc, Ru, Pd, In, Sn, W, Re, Tl and Pb, though seldom with some of them."}, "structure": {"cell": {"a": 3.063, "c": 13.873}, "sites": [["Ta", "4f", "1/3", "2/3", 0.5908], ["Al", "2c", "1/3", "2/3", 0.25], ["C", "2a", 0, 0, 0]], "relaxed_in": "r²SCAN+D3", "starting_structure": "a calculated one from the Materials Project", "before_relaxation": {"space_group": "P6_3/mmc", "cell": {"a": 3.08, "c": 13.933}, "sites": [["Ta", "4f", "1/3", "2/3", 0.5899], ["Al", "2c", "1/3", "2/3", 0.25], ["C", "2a", 0, 0, 0]]}}, "values": {"volume_Å3_per_atom": 14.09, "density_g_per_cm3": 11.81, "formation_energy_eV_per_atom": -0.598, "band_gap_eV": 0.0, "magnetic_order": "none"}, "notes_on_the_results": {"notes": ["Relaxed Ta₂AlC: space group P6_3/mmc, 8 atoms in the primitive cell, 14.09 Å³ per atom, 11.81 g/cm³", "Neighbours: Ta has 3 C at 2.17 Å, 3 Al at 2.83 Å and 9 Ta (6 at 3.06 and 3 at 3.08 Å). Al has 6 Ta at 2.83 Å and 6 Al at 3.06 Å [anticuboctahedron]. C has 6 Ta at 2.17 Å [CTa₆ octahedron].", "Formation energy: −0.598 eV per atom, from bcc Ta (space group Im-3m), fcc Al (space group Fm-3m) and graphite (space group P6_3/mmc).", "Magnetism: no moments. No lower state came from starting with parallel spins.", "Band gap (r²SCAN+D3): none, so it is a metal. The density of states at the Fermi level, averaged over about 0.1 eV, is 0.31 per eV per atom."]}, "run_times": {"this_calculation": ["r²SCAN+D3 single point, 5 runs (8 atoms): from 3 s (432 k-points, light settings) to 14 s (432 k-points, spin-polarised, light settings) on 4 vCPUs (AMD EPYC), summing to 35 s.", "r²SCAN+D3 relaxation (8 atoms, 432 k-points, 6 steps): 6 s on 4 vCPUs (AMD EPYC).", "r²SCAN+D3 relaxation (8 atoms, 1,024 k-points, 4 steps): 6 s on 16 vCPUs (AMD EPYC).", "r²SCAN+D3 single point with band energies (8 atoms, 507 k-points, bands at 164 k-points): 8 s on 4 vCPUs (AMD EPYC).", "s-dftd3, D3 dispersion energies at several volumes (8 atoms): 1 s on 4 vCPUs (Intel Xeon).", "Together these used 4.9 vCPU-minutes."]}}